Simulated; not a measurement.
{"formula": "CsKAgP", "space_group": "P2_1/m", "property": "spin–orbit splittings at the band edges", "method": {"name": "r²SCAN with spin–orbit coupling", "program": "dft", "known_error": "In our tests on 11 semiconductors with no atom heavier than tellurium, r²SCAN's split-off energies were typically 5% under the measured ones (in Carrier and Wei, arXiv:cond-mat/0403409), while its gaps are usually too narrow, and its spin splittings have had only one test against measurement (Sakano et al., arXiv:1205.3005)."}, "notes": ["The bands, and so the gap, were made self-consistent with spin–orbit coupling, with no atom moved.", "The crystal has an inversion, which with time reversal keeps every level twofold, so no band's spins are split.", "Coordinates of k are in the reciprocal axes of the conventional cell.", "The remaining notes are on the crystal's structure and ground state.", "The gap in r²SCAN+rVV10 is typically 20 to 30% too narrow, by our tests."], "structure": {"cell": {"a": 6.231, "b": 5.99, "c": 6.854, "beta": 106.67}, "sites": [["Cs", "2e", 0.4443, 0.25, 0.8154], ["K", "2e", 0.7995, 0.25, 0.4966], ["Ag", "2a", 0, 0, 0], ["P", "2e", 0.2126, 0.25, 0.2679]], "relaxed_in": "r²SCAN+rVV10", "starting_structure": "a calculated one from the Open Quantum Materials Database"}, "values": {"r²SCAN_gap_without_the_coupling_eV": 1.34, "r²SCAN_gap_with_the_coupling_eV": 1.34, "valence_top_at": "zone-boundary point k = (0, 0, 0.5)", "conduction_bottom_at": "Γ", "valence_spin_splitting_meV": 0, "valence_spin_splitting_coefficient_α_eV_Å": 0, "conduction_spin_splitting_meV": 0, "conduction_spin_splitting_coefficient_α_eV_Å": 0}, "ground_state": {"method": "r²SCAN+rVV10", "program": "dft", "energy_above_hull_meV_per_atom": 9, "magnetic_order": "none"}, "notes_on_the_results": {"notes": ["Without the coupling, neither edge is a threefold level that lies clear of the other bands, so no split-off energy is given."]}, "run_times": {"this_property": ["r²SCAN single point, 2 runs (8 atoms): 7 s (36 k-points) and 14 s (160 k-points) on 4 vCPUs (Intel Xeon).", "r²SCAN single point with band energies (8 atoms, 36 k-points, bands at 114 k-points): 10 s on 16 vCPUs (Intel Xeon).", "r²SCAN single point with band energies (8 atoms, 36 k-points, bands at 24 k-points): 10 s on 4 vCPUs (Intel Xeon).", "r²SCAN+SOC single point with band energies (8 atoms, 36 k-points, with a search for the band edges over many further k-points): 29 s on 16 vCPUs (Intel Xeon).", "Together these used 12 vCPU-minutes."]}}